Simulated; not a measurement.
{"formula": "Ca2CoNpO6", "space_group": "P2_1/c", "property": "effective masses", "method": {"name": "r²SCAN+U without spin–orbit coupling or phonons, as the bare bands' conductivity masses, averaged over each edge's carriers at 300 K", "program": "The DFT code and BoltzTraP2 26.3.1"}, "notes": ["A carrier's mass is the harmonic mean over directions.", "The distance to the next band is the least at one k-point, among the states within 0.1 eV of the edge.", "A density-of-states mass is that of one band with both spins which would hold as many carriers.", "The moments are held in their order, which a real crystal may have lost at 300 K. Another order, even of nearly the same energy, can halve or double a heavy mass.", "These masses can depend strongly on the U, and with the same U two codes differed by a quarter in one of our tests. Real carriers in such a crystal may hop as small polarons, which are left out.", "In reality an actinide's 5f bands are much changed by spin–orbit coupling and by correlation, which are left out, so the figures for any edge that is made of them are only a rough guide.", "Coordinates of k are in the reciprocal axes of the conventional cell.", "The remaining notes are on the crystal's structure and ground state.", "A partly filled 5f shell has several states in r²SCAN, and a calculation can end in one that is up to 0.1 eV per atom above the lowest, with another gap and another ranking of the magnetic orders.", "The ground state's moments on neptunium are the spins alone, without the orbital moments that spin–orbit coupling brings. The real moments on neptunium, and their order, may be quite different, or they may vanish.", "r²SCAN puts the filled 5f levels of neptunium too high and the empty ones too low, so the real gap may be much wider than r²SCAN's, as it was by 1.5 to 2 eV in our tests of three dioxides.", "With spin–orbit coupling a gap in r²SCAN+U is usually too narrow, so it needn't be nearer the real one than the gap without.", "r²SCAN+U can choose the wrong magnetic order, or give one to a crystal that really has none."], "caution": "Some of these results are doubtful; see the notes after them.", "structure": {"cell": {"a": 5.55, "b": 5.738, "c": 9.616, "beta": 124.26}, "sites": [["Ca", "4e", 0.2282, 0.057, 0.7462], ["Co", "2a", 0, 0, 0], ["Np", "2d", 0.5, 0, 0.5], ["O", "4e", 0.1491, 0.1988, 0.4481], ["O", "4e", 0.2422, 0.7062, 0.439], ["O", "4e", 0.3617, 0.0417, 0.2528]], "relaxed_in": "r²SCAN+U (U = 2.3 eV on Co)", "starting_structure": "a calculated one from the Alexandria database"}, "values": {"electron_mass_mₑ": 9.0, "electron_masses_by_direction_mₑ": {"at 15° from the normal to the bc plane": 7.1, "at 15° from c": 10, "along b": 11}, "electron_density_of_states_mass_mₑ": 6.1, "effective_density_of_conduction_states_at_300_K_per_cm3": 3.8e+20, "conduction_bottom_at": "Γ", "distance_to_the_next_conduction_band_of_its_spin_eV": 0.0, "distance_to_the_conduction_bottom_of_the_other_spin_eV": 0.1, "hole_mass_mₑ": 23, "hole_masses_by_direction_mₑ": {"along b": 16, "at 22° from [101]": 25, "at 12° from [10−1]": 38}, "hole_density_of_states_mass_mₑ": 18, "effective_density_of_valence_states_at_300_K_per_cm3": 2e+21, "valence_top_at": "zone-boundary point k = (0.5, 0, 0)", "distance_to_the_next_valence_band_of_its_spin_eV": 0.0, "distance_to_the_valence_top_of_the_other_spin_eV": 0.01}, "ground_state": {"method": "r²SCAN+U", "program": "dft", "energy_above_hull_meV_per_atom": 7, "magnetic_order": "ferromagnetic"}, "notes_on_the_results": {"notes": ["HSE06 puts the conduction bottom at zone-boundary point k = (0, 0.5, 0.5), so the electrons' masses may differ from these.", "HSE06 puts the valence top at zone-boundary point k = (0.5, 0.5, −0.5), so the holes' masses may differ from these."], "on_the_method": {"known_error": "We have no test on magnets or on bands as narrow as its electrons' and holes', whose masses depend strongly on the functional and the U, and whose real carriers often hop as small polarons."}}, "run_times": {"this_property": ["r²SCAN+U single point with band energies, 6 runs (20 atoms, 160 k-points, spin-polarised): from 42 s (bands at 67 k-points) to 3.0 min (bands at 285 k-points) on 16 vCPUs, summing to 8.8 min.", "BoltzTraP2, band interpolation and Boltzmann transport (20 atoms, 23 bands, 599 irreducible k-points): 35 s on 4 vCPUs (AMD EPYC).", "Together these used 2.4 vCPU-hours."]}}